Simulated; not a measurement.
{"formula": "CeB6", "space_group": "Pm-3m", "property": "sound speeds, the Debye temperature, and rough estimates of the thermal conductivity", "method": {"name": "Christoffel's equation for sound, starting from the crystal as relaxed in optB88-vdW", "program": "VASP 6.6.1", "run_in": "optB88-vdW", "by_quantity": ["Debye temperature, longitudinal speed of sound, transverse speed of sound: optB88-vdW, from the elastic constants"], "in_general": "The elastic constants, from strained cells in the ground state's own method, give the speeds and the Debye temperature. Cahill's model gives the conductivity of a glass, and Slack's formula a rough one for the crystal, with no scattering calculated and the anharmonicity guessed from Poisson's ratio. In our test on 51 measured crystals, with r²SCAN's elastic constants, Slack's was typically off by a factor of 2.6, either way. The ground state's own program gives the stresses. Our own scripts fit the elastic constants to them, and apply the published formulas."}, "values": {"longitudinal_sound_speed_of_a_polycrystal_in_km/s": 8.28, "shear_sound_speed_of_a_polycrystal_in_km/s": 5.03, "Debye_mean_of_the_sound_speeds_in_km/s": 5.39, "highest_sound_speed_in_any_direction_in_km/s": 9.88, "lowest_sound_speed_in_any_direction_in_km/s": 4.03, "acoustic_impedance_of_a_polycrystal_in_MRayl": 40.2, "Debye_temperature_from_the_elastic_constants_in_K": 744, "least_lattice_thermal_conductivity_at_300_K_by_Cahill's_model_in_W/(m_K)": 1.57, "lattice_thermal_conductivity_at_300_K_by_Slack's_formula_in_W/(m_K)": null}, "structure": {"cell": {"a": 4.123}, "sites": [["Ce", "1a", 0, 0, 0], ["B", "6f", 0.1985, 0.5, 0.5]], "relaxed_in": "optB88-vdW", "starting_structure": "a measured one from the Crystallography Open Database"}, "notes_on_the_results": {"notes": ["Sound, from the elastic constants by VASP's optB88-vdW: in a polycrystal 8.28 km/s lengthwise and 5.03 in shear, from a bulk modulus of 169 GPa, a shear modulus of 123 GPa and a density of 4.86 g/cm³. Its acoustic impedance is 40.2 MRayl.", "The three waves' speeds in km/s are 9.88, 4.03 and 4.03 along a. Over all directions they range from 4.03 to 9.88.", "Debye temperature: 744 K, from a mean speed of 5.39 km/s, which is over the single crystal's directions and weights the slowest waves most.", "Cahill's model gives 1.57 W/(m K) at 300 K for the conductivity that its lattice would have as a glass, which is roughly the least that it could have.", "In optB88-vdW it is a metal, whose electrons carry and scatter heat, so Slack's estimate is left out."]}, "run_times": {"this_calculation": ["The learned potential PET-OMat, finite-difference Hessian to precondition DFT's relaxation, 5 runs (14 atoms): 10 to 12 s each on 4 vCPUs (AMD EPYC), summing to 56 s.", "VASP, optB88-vdW relaxation in a fixed cell for the elastic constants, 5 runs (14 atoms, 1,372 k-points, spin-polarised): from 8.5 min (2 steps) to 50 min (3 steps) on 16 vCPUs, summing to 2.0 h.", "Together these used 32 vCPU-hours."]}}